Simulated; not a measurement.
{"formula": "AgCuNiF6", "space_group": "P-31c", "property": "phonon spectrum", "method": {"name": "harmonic phonons by finite displacements in r²SCAN+U", "program": "The DFT code for the forces and phonopy 4.13 for the interpolation, with our own scripts for the force constants and sums", "known_error": "In our tests of r²SCAN on magnetic insulators, mostly with a U, the highest optical frequency at Γ, without any longitudinal shift, was typically 1% from the measured one and at worst 35% (17 crystals), and the entropy, which lacks the spins' part, up to 22% too low (4)."}, "notes": ["The force constants are from frozen waves at 4 distinct wavevectors, on a superlattice that is at least 10 Å across.", "The LO–TO splitting is from Born charges and ε∞ found by perturbation theory with PBEsol+U, on the crystal as relaxed in PBEsol+U, with a U of 7 eV on Cu and 6.2 eV on Ni, so the longitudinal modes and the highest frequency are less sure than the rest.", "The optical frequencies at Γ are without the shift of the longitudinal modes.", "The sums over the modes are given whether or not the crystal survives to each temperature, and leave out anharmonicity, thermal expansion and the spins' part.", "An instability between the calculated wavevectors could be missed, as could a weak one to a uniform strain.", "The Debye temperature is that of a Debye spectrum with the same mean frequency, and can lie far from the usual one, which rests on the sound waves.", "The remaining notes are on the crystal's structure and ground state.", "r²SCAN+U can choose the wrong magnetic order, or give one to a crystal that really has none."], "caution": "Some of these results are doubtful; see the notes after them.", "structure": {"cell": {"a": 5.161, "c": 9.951}, "sites": [["Ag", "2b", 0, 0, 0], ["Cu", "2c", "1/3", "2/3", 0.25], ["Ni", "2d", "2/3", "1/3", 0.25], ["F", "12i", 0.0119, 0.3659, 0.1432]], "relaxed_in": "r²SCAN+U (U = 2.4 eV on Ni)", "starting_structure": "a calculated one from the Alexandria database"}, "values": {"has_imaginary_modes": false, "highest_frequency_cm-1": 490, "optical_frequencies_at_gamma_cm-1": [49, 49, 84, 92, 92, 110, 121, 121, 128, 148, 148, 152, 152, 156, 161, 207, 216, 216, 221, 222, 222, 222, 226, 263, 263, 266, 266, 282, 282, 298, 298, 302, 302, 327, 327, 360, 365, 377, 377, 380, 380, 409, 412, 420, 424, 442, 442, 447, 458, 461, 461], "highest_longitudinal_frequency_at_gamma_cm-1": 490, "frequencies_at_zone_boundary_cm-1": {"A": [31, 31, 31, 31, 57, 57, 109, 109, 109, 109, 122, 122, 149, 149, 149, 149, 161, 161, 215, 215, 219, 219, 219, 219, 224, 224, 264, 264, 264, 264, 295, 295, 295, 295, 309, 309, 309, 309, 363, 363, 378, 378, 378, 378, 411, 411, 422, 422, 453, 453, 453, 453, 457, 457], "M": [47, 54, 64, 71, 89, 94, 95, 97, 98, 100, 112, 137, 146, 152, 162, 169, 173, 177, 180, 187, 192, 198, 204, 206, 208, 226, 244, 255, 271, 272, 298, 305, 305, 307, 317, 324, 332, 334, 352, 362, 378, 387, 388, 390, 396, 423, 424, 425, 433, 444, 451, 465, 466, 467], "L": [57, 57, 65, 65, 79, 79, 98, 98, 105, 105, 124, 124, 148, 148, 168, 168, 171, 171, 193, 193, 194, 194, 198, 198, 218, 218, 250, 250, 272, 272, 302, 302, 311, 311, 319, 319, 329, 329, 358, 358, 380, 380, 389, 389, 407, 407, 427, 427, 439, 439, 458, 458, 467, 467]}, "dispersion_cm-1": {"(ζ, 0, 0)": {"ζ = 0": [0, 0, 0, 49, 49, 84, 92, 92, 110, 121, 128, 133, 148, 148, 151, 151, 156, 161, 207, 216, 221, 221, 222, 222, 222, 226, 263, 263, 266, 266, 282, 282, 298, 298, 302, 303, 327, 329, 360, 365, 377, 377, 380, 409, 412, 420, 424, 429, 442, 442, 447, 458, 461, 479], "ζ = 1/4*": [27, 45, 52, 65, 76, 82, 97, 103, 105, 108, 125, 132, 140, 141, 152, 157, 157, 166, 198, 202, 202, 212, 225, 226, 226, 230, 246, 250, 262, 268, 298, 302, 305, 308, 310, 311, 318, 319, 358, 366, 378, 381, 386, 401, 405, 418, 424, 430, 437, 447, 454, 456, 461, 473], "ζ = 1/2": [47, 54, 64, 71, 89, 94, 95, 97, 98, 100, 112, 137, 146, 152, 162, 169, 173, 177, 180, 187, 192, 198, 204, 206, 208, 226, 244, 255, 271, 272, 298, 305, 305, 307, 317, 324, 332, 334, 352, 362, 378, 387, 388, 390, 396, 423, 424, 425, 433, 444, 451, 465, 466, 467]}, "(ζ, ζ, 0)": {"ζ = 0": [0, 0, 0, 49, 49, 84, 92, 92, 110, 121, 128, 133, 148, 148, 151, 151, 156, 161, 207, 216, 221, 221, 222, 222, 222, 226, 263, 263, 266, 266, 282, 282, 298, 298, 302, 303, 327, 329, 360, 365, 377, 377, 380, 409, 412, 420, 424, 429, 442, 442, 447, 458, 461, 479], "ζ = 1/3*": [71, 71, 74, 74, 85, 85, 97, 97, 101, 105, 110, 116, 136, 147, 154, 154, 168, 168, 184, 184, 201, 201, 213, 223, 230, 230, 238, 238, 259, 266, 293, 299, 307, 307, 331, 331, 344, 344, 354, 354, 375, 376, 391, 391, 407, 407, 422, 422, 439, 439, 463, 464, 465, 465], "ζ = 1/2": [47, 54, 64, 71, 89, 94, 95, 97, 98, 100, 112, 137, 146, 152, 162, 169, 173, 177, 180, 187, 192, 198, 204, 206, 208, 226, 244, 255, 271, 272, 298, 305, 305, 307, 317, 324, 332, 334, 352, 362, 378, 387, 388, 390, 396, 423, 424, 425, 433, 444, 451, 465, 466, 467]}, "(0, 0, ζ)": {"ζ = 0": [0, 0, 0, 49, 49, 84, 92, 92, 119, 121, 121, 128, 148, 148, 151, 151, 156, 162, 207, 216, 216, 221, 222, 222, 226, 226, 263, 263, 266, 266, 282, 282, 298, 298, 302, 302, 327, 327, 365, 372, 377, 377, 380, 380, 409, 412, 420, 424, 442, 442, 458, 461, 461, 490], "ζ = 1/4*": [16, 16, 28, 43, 43, 78, 98, 98, 118, 118, 121, 124, 148, 148, 151, 151, 158, 162, 208, 217, 217, 221, 221, 222, 223, 225, 263, 263, 265, 265, 287, 287, 297, 297, 303, 303, 321, 321, 362, 369, 377, 377, 380, 380, 409, 412, 420, 423, 446, 446, 456, 459, 459, 476], "ζ = 1/2": [31, 31, 31, 31, 57, 57, 109, 109, 109, 109, 122, 122, 149, 149, 149, 149, 161, 161, 215, 215, 219, 219, 219, 219, 224, 224, 264, 264, 264, 264, 295, 295, 295, 295, 309, 309, 309, 309, 363, 363, 378, 378, 378, 378, 411, 411, 422, 422, 453, 453, 453, 453, 457, 457]}}, "density_of_states": {"bin_width_cm-1": 25, "percent_of_modes": [0, 2, 5, 7, 6, 5, 7, 5, 7, 5, 5, 3, 8, 3, 4, 7, 6, 6, 7, 0]}, "mean_frequency_cm-1": 256, "mean_frequency_by_element_cm-1": {"Ag": 107, "Cu": 262, "Ni": 228, "F": 285}, "debye_temperature_of_the_mean_frequency_K": 491, "widest_gap_cm-1": 10, "branch_groups": [{"branches": 30, "range_cm-1": [0, 272], "kinetic_energy_percent": {"F": 54, "Ag": 20, "Ni": 13, "Cu": 13}}, {"branches": 24, "range_cm-1": [282, 490], "kinetic_energy_percent": {"F": 82}}], "zero_point_energy_meV_per_atom": 47.6, "vibrational_free_energy_meV_per_atom": {"50 K": 47, "100 K": 45, "200 K": 32, "298 K": 9, "600 K": -99, "1000 K": -300}, "vibrational_entropy_J_per_K_mol_atoms": {"50 K": 2.4, "100 K": 7.5, "200 K": 17.7, "298 K": 25.7, "600 K": 41.8, "1000 K": 54.2}, "isochoric_heat_capacity_J_per_K_mol_atoms": {"50 K": 4.5, "100 K": 10.7, "200 K": 18.5, "298 K": 21.5, "600 K": 24.0, "1000 K": 24.6}, "isochoric_specific_heat_at_298_K_J_per_g_K": 0.563, "mean_on_site_force_constant_N_per_m": {"Ag": 87, "Cu": 335, "Ni": 227, "F": 106}, "rms_displacement_along_one_axis_at_298_K_Å": null, "rms_displacement_along_one_axis_at_0_K_Å": null, "rms_displacement_by_axis_at_298_K_Å": null}, "ground_state": {"method": "r²SCAN+U", "program": "dft", "energy_above_hull_meV_per_atom": 17, "magnetic_order": "antiferromagnetic"}, "notes_on_the_results": {"notes": ["Those differ slightly, which adds to the error of any difference between the runs, and can by itself fail a check.", "No mode is imaginary at the wavevectors that were calculated. Between them the interpolation dips to 4i cm⁻¹ in a few modes, which is probably its own error.", "The zone's boundary is listed only where a wave doubles the cell. The softest mode there has 37% of its kinetic energy on F, 23% on Ag, 20% on Cu and 19% on Ni, and moves the atoms mostly perpendicular to c.", "The displacements are unsettled and may be far off, and the sums at 50 to 200 K are less sure than the rest, since they rest on the longest waves, which the interpolation makes too soft.", "The forces are those of its calculated antiferromagnetic order at 0 K.", "The dispersion's lines are in the reciprocal axes of the conventional cell, and run from Γ up to the wave that doubles the primitive cell. A point with * is interpolated, which is least sure for the lowest branches, and can make a real mode imaginary. At ζ = 0 the longitudinal modes have their shift for that direction. Here the interpolation may well make the lowest modes too soft.", "The remaining notes are on the crystal's structure and ground state.", "The crystal has moments on Cu, which has no U, and in our tests on such compounds the gap in r²SCAN+U was typically a third of HSE06's."]}, "run_times": {"this_property": ["r²SCAN+U single point, 48 runs (spin-polarised): from 36 s (18 atoms, 384 k-points) to 5.0 min (36 atoms, 192 k-points) on 16 vCPUs (AMD EPYC), summing to 2.5 h.", "PBEsol+U single point (18 atoms, 48 k-points, spin-polarised): 37 s on 4 vCPUs (AMD EPYC).", "PBEsol+U search for the lowest filling of the orbitals, 3 runs (18 atoms, 12 k-points, spin-polarised, light settings): 22 s to 3.3 min each on 4 vCPUs (AMD EPYC), summing to 4.8 min.", "PBEsol+U single point, 9 runs (18 atoms, spin-polarised): from 18 s (24 k-points, light settings) to 76 s (48 k-points) on 4 vCPUs (AMD EPYC), summing to 6.8 min.", "PBEsol+U single point, 2 runs (18 atoms, spin-polarised): 44 s (192 k-points) and 50 s (180 k-points) on 16 vCPUs (AMD EPYC).", "PBEsol+U relaxation, 3 runs (18 atoms, spin-polarised): from 34 s (108 k-points, 2 steps) to 2.6 min (196 k-points, 12 steps) on 16 vCPUs (AMD EPYC), summing to 4.2 min.", "PBEsol+U single point with band energies, 2 runs (18 atoms, 180 k-points, spin-polarised): 48 s (bands at 52 k-points) and 59 s (bands at 244 k-points) on 16 vCPUs (AMD EPYC).", "PBEsol+U DFPT permittivity and Born charges with their ground state (18 atoms, 180 k-points, further k-points of its own for the field's response, spin-polarised): 4.4 min on 16 vCPUs (AMD EPYC).", "phonopy, phonon spectrum and thermal properties from given force constants (18 atoms): 6 s on 4 vCPUs (AMD EPYC).", "phonopy, phonon density of states from given force constants (18 atoms): 3 s on 4 vCPUs (AMD EPYC).", "phonopy, phonon dispersion from given force constants (18 atoms): 2 s on 4 vCPUs (AMD EPYC).", "Together these used 43 vCPU-hours."]}}